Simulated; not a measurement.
{"formula": "CuSn(PO4)2", "space_group": "P2_1/m", "property": "altermagnetism and spin splitting", "method": {"name": "r²SCAN+U (U = 3 eV on Cu)", "program": "dft", "known_error": "Its classing of a given order agreed with a second analysis for all 137 antiferromagnets in our tests, so it is as sure as the calculated order and structure."}, "notes": ["The values leave out spin–orbit coupling.", "The remaining notes are on the crystal's structure and ground state.", "In our tests on ten oxides and oxychlorides of divalent Cu, the gap in r²SCAN with a U missed measured ones by 0.4 eV on average, and was from 1.0 too narrow to 0.4 too wide.", "r²SCAN+U can choose the wrong magnetic order, or give one to a crystal that really has none."], "structure": {"cell": {"a": 4.897, "b": 5.967, "c": 9.821, "beta": 92.48}, "sites": [["Cu", "2e", 0.1136, 0.25, 0.2112], ["Sn", "2e", 0.4346, 0.25, 0.7186], ["P", "2e", 0.616, 0.25, 0.4061], ["P", "2e", 0.8877, 0.25, 0.909], ["O", "2e", 0.1899, 0.25, 0.8771], ["O", "2e", 0.3091, 0.25, 0.3809], ["O", "2e", 0.6829, 0.25, 0.5607], ["O", "2e", 0.8579, 0.25, 0.0605], ["O", "4f", 0.2732, 0.5535, 0.1647], ["O", "4f", 0.2456, 0.543, 0.6588]], "relaxed_in": "r²SCAN+U (U = 3 eV on Cu)", "starting_structure": "a calculated one from the Materials Project"}, "values": {"is_altermagnet": false, "largest_spin_moment_within_a_sphere_μB": 0.75}, "ground_state": {"method": "r²SCAN+U", "program": "dft", "energy_above_hull_meV_per_atom": 28, "magnetic_order": "antiferromagnetic"}, "notes_on_the_results": {"notes": ["In the calculated order, spins are parallel out to 4.90 Å, and opposed in half of the Cu–Cu pairs at 5.19 Å and in all at 5.97 Å. The real crystal's pattern can be another.", "It isn't an altermagnet, since a translation takes one spin's atoms to the other's, which makes the two spins' bands the same at every k-point. None of the orders that were searched is one."]}}